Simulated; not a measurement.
{"formula": "TbTaO4", "space_group": "P2/c", "property": "large polarons", "method": {"name": "r²SCAN, by Fröhlich's model and Feynman's solution of it, from the band masses, the Born charges and the vibrations at Γ", "program": "our DFT code", "known_error": "In our tests on six simple semiconductors and halides, the electrons' coupling lay within 20% of the value that follows from measurements in five (listed by Devreese, arXiv:cond-mat/0004497) and was half of it in CuCl (whose measured phonon we took from memory), and holes, edges of d or f bands and compounds of Pb, Bi or Po weren't tested; none of those tests used our PAW files with 4f in the core."}, "notes": ["Spin–orbit coupling is left out. Where an edge is made of the levels of Ta, other than s levels, it can change that carrier's mass severalfold, and the other values change with the mass.", "With 4f held in the core, the band edges are those of the other electrons, and the real crystal may have a 4f level between them.", "Masses are in electron masses, at the polar phonons' energy from each band edge, and α is the Fröhlich coupling. The model leaves out short-range forces, which can trap a carrier whatever its α.", "Here k is in the reciprocal vectors of the cell that is given.", "The remaining notes are on the crystal's structure and ground state.", "Tb is calculated as trivalent, with its 4f electrons held in the core, so their moment and levels are left out. Its PAW file is pslibrary's, regenerated with an added f projector that was set by agreement with VASP.", "Tb's filled 4f level can really lie above the anions' bands, and narrow the gap greatly.", "The gap in r²SCAN is usually too narrow, unless a real 4f level lies inside it.", "The ground state's values with spin–orbit coupling are our DFT code's without it, plus the changes that VASP finds in r²SCAN, since our DFT code can't add it with our PAW files that hold 4f electrons in the core."], "caution": "Some of these results are doubtful; see the notes after them.", "values": {"electron_frohlich_coupling": 3.13, "electron_polaron_binding_meV": 231, "electron_polaron_mass_m_e": 3.5, "hole_frohlich_coupling": 3.47, "hole_polaron_binding_meV": 258, "hole_polaron_mass_m_e": 4.8, "mean_longitudinal_polar_phonon_meV": 71}, "structure": {"cell": {"a": 5.13, "b": 5.462, "c": 5.323, "beta": 96.57}, "sites": [["Tb", "2e", 0, 0.2352, 0.25], ["Ta", "2f", 0.5, 0.6945, 0.25], ["O", "4g", 0.252, 0.0838, 0.6008], ["O", "4g", 0.2684, 0.4381, 0.9902]], "relaxed_in": "r²SCAN", "starting_structure": "a calculated one from the Materials Project"}, "ground_state": {"method": "r²SCAN", "program": "our DFT code", "energy_above_hull_meV_per_atom": 0, "magnetic_order_without_4f_moments": "none"}, "notes_on_the_results": {"notes": ["ε∞ is 4.33 and ε₀ is 15.4, and 1/ε∞ − 1/ε₀, as a mean over directions, is 0.165. The longitudinal polar modes that screen most lie between 35 and 102 meV.", "Electrons, at a point near k = (0.34, 0.5, 0.36): the conductivity mass is 1.7, and α uses ⟨√m⟩² = 1.8. Summed over the polar modes, α is 3.13, and with a mean phonon of 71 meV the length √(ħ/2mω) is 5.5 Å. The polaron is bound by 231 meV, and its mass is 3.5. So heavy a carrier, with so short a length, may really be a small polaron, which this model doesn't describe.", "Holes, at Γ: the conductivity mass is 2.0, and α uses ⟨√m⟩² = 2.2. Summed over the polar modes, α is 3.47, and with a mean phonon of 71 meV the length √(ħ/2mω) is 5.0 Å. The polaron is bound by 258 meV, and its mass is 4.8. With the band's anisotropy, the coupling is taken to add to the polaron's mass as α = 3.85 would in a round band. By direction and band, the masses run from about 1.1 to 3.8 or more, so one mass stands for them only roughly. So heavy a carrier, with so short a length, may really be a small polaron, which this model doesn't describe."]}, "run_times": {"this_property": ["Our DFT code, r²SCAN DFPT Γ-point phonons, permittivity and Born charges with their ground state (12 atoms, 72 k-points, 288-point k-mesh for the field's response in a reduced basis, 8×8×8 k-mesh for the sum of the electric susceptibility): 2.9 min on 16 vCPUs (AMD EPYC).", "Our DFT code, r²SCAN single point with band energies (12 atoms, 72 k-points, bands at 393 k-points): 13 s on 16 vCPUs (AMD EPYC).", "Our DFT code, r²SCAN single point with band energies, 2 runs (12 atoms, 72 k-points): 9 s (bands at 1 k-point) and 14 s (bands at 105 k-points) on 4 vCPUs (AMD EPYC).", "Together these used 51 vCPU-minutes."]}}